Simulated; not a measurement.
{"formula": "Ca4Ir6O19", "space_group": "I23", "property": "electric field gradients and quadrupole couplings", "method": {"name": "r²SCAN", "program": "dft", "known_error": "These runs use the DFT code's usual PAW data, as the ground state did."}, "notes": ["The gradients are for atoms at rest. Vzz is the tensor's principal value of largest size. A coupling is the size of eQVzz/h, for the isotope's tabulated quadrupole moment Q (Stone, IAEA, INDC(NDS)-0833, 2021). A site's number counts its element's sites in the structure's order.", "Spin–orbit coupling is left out, which can move the gradients at and beside Ir. In our tests it moved some heavy elements' by next to nothing, and Bi's in Bi₂Se₃ by over half.", "The gradients are those of the magnetic state, whose order, uneven filling of the orbitals or slight distortion can give a site a gradient or an asymmetry that the structure's symmetry forbids. Where it makes a site's atoms differ, the largest is given. An NQR line leaves out the hyperfine field of that order, which would split it.", "The gradient at Ir depends on how its open d shell is filled, which spin–orbit coupling, left out here, can change. In our tests on four salts of Fe with nearly degenerate d orbitals, the splittings were mostly 1.6 to 3 times too large.", "The remaining notes are on the crystal's structure and ground state.", "Without a U, r²SCAN can turn an insulating oxide or halide with moments into a metal.", "The magnetic orders were compared without spin–orbit coupling, which is strong on Ir, and can change which is lowest.", "r²SCAN can give a metal moments that are too large, or that the real one lacks, and can choose the wrong order."], "caution": "Some of these results are doubtful; see the notes after them.", "values": {"sites": {"Ca": {"Vzz_1e21_V_per_m2": -1.78, "asymmetry": 0.0, "isotope": "43Ca", "quadrupole_coupling_size_MHz": 1.75, "highest_NQR_line_MHz": 0.376}, "Ir": {"Vzz_1e21_V_per_m2": -12.1, "asymmetry": 0.08, "Vzz_axis": "along ⟨100⟩", "isotope": "191Ir", "quadrupole_coupling_size_MHz": 239, "highest_NQR_line_MHz": 120}, "O1": {"Vzz_1e21_V_per_m2": 0.0}, "O2": {"Vzz_1e21_V_per_m2": -5.2, "asymmetry": 0.71, "isotope": "17O", "quadrupole_coupling_size_MHz": 3.22, "highest_NQR_line_MHz": 0.893}, "O3": {"Vzz_1e21_V_per_m2": 8.94, "asymmetry": 0.56, "isotope": "17O", "quadrupole_coupling_size_MHz": 5.53, "highest_NQR_line_MHz": 1.57}}}, "structure": {"cell": {"a": 9.075}, "sites": [["Ca", "8c", 0.1429, 0.1429, 0.1429], ["Ir", "12e", 0.1645, 0.5, 0], ["O", "2a", 0, 0, 0], ["O", "12d", 0.3574, 0, 0], ["O", "24f", 0.0052, 0.2862, 0.3263]], "relaxed_in": "r²SCAN", "starting_structure": "a calculated one from the Alexandria database"}, "ground_state": {"method": "r²SCAN", "program": "dft", "energy_above_hull_meV_per_atom": 36, "magnetic_order": "antiferromagnetic"}, "notes_on_the_results": {"notes": ["Among the atoms of Ir, Vzz lies along 3 different directions.", "By Löwdin's projections in the DFT code, Ir's d orbitals hold 6.79 electrons, and dxy + dx²−y² − (dxz + dyz)/2 − dz² is −0.30, with z along the axis of Vzz. These counts move charge from anions to cations, so they compare only between sites with like neighbours, and to about 0.03 electron. A positive imbalance makes Vzz more positive, but uneven p orbitals, which aren't counted, often outweigh it.", "The gradient at Ir is less sure than the known error says.", "At Ca, O2 and O3, a coarser mesh of k-points may change the gradient by up to a quarter, or by 0.04 × 10²¹ V/m² where it is small.", "The remaining notes are on the crystal's structure and ground state.", "By the formula's charges, its Ir has four 5d electrons, and in an octahedron spin–orbit coupling usually leaves such an ion with no moment (J = 0). So the real crystal may well have no moments on Ir, and no order of them. In our tests K₂OsBr₆ and Ba₂YIrO₆ kept their moments even with the coupling, though both are really non-magnetic (Warzanowski et al., doi:10.1103/PhysRevB.108.125120, 2023; and Hammerath et al., arXiv:1707.06027, 2017).", "We don't give the band gap with spin–orbit coupling, which is in doubt."]}, "run_times": {"this_property": ["r²SCAN single point with electric field gradients (58 atoms, 128 k-points, spin-polarised): 2.6 min on 16 vCPUs (Intel Xeon).", "r²SCAN single point with electric field gradients on a coarser k-mesh as a check (58 atoms, 5×5×5 k-mesh, spin-polarised): 2.1 min on 16 vCPUs (Intel Xeon).", "r²SCAN single point (58 atoms, 128 k-points, spin-polarised): 1.9 min on 16 vCPUs (AMD EPYC).", "Together these used 1.8 vCPU-hours."]}}